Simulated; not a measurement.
{"conductor": "Ir (fcc)", "boundary": "Σ3 (112)[1-10] symmetric tilt boundary", "disorientation_deg": 60.0, "guest": "Cl", "series": ["The resistance that guests add to the Σ3 (112)[1-10] symmetric tilt boundary of Ir (fcc)", "The resistance that Cl adds to conductors' grain boundaries"], "method": "Landauer transmission at zero bias between two semi-infinite perfect crystals, from plane-wave PAW DFT in our DFT code, in r²SCAN, PBEsol, LAK (the meta-GGA of Lebeda, Aschebrock and Kümmel) and PBEsol+SOC (with spin–orbit coupling), all on one structure. The junction's potential comes from a slab of 62 atoms, with about 15 Å or more of each crystal, k-points that span 38 Å or more, a Gaussian smearing of 0.1 eV and no search for lower electronic states. Each crystal's potential comes from a bulk run of its own. The plane waves fade out smoothly around 570 eV in r²SCAN, 390 eV in PBEsol, 570 eV in LAK and 390 eV in PBEsol+SOC. The conductance per area, G, is averaged over the electrons' energies at 300 K, with the atoms at rest, and is summed over 881 inequivalent k-points in r²SCAN, which the program refined. With G₁ and G₂ the perfect crystals' ballistic conductances, the specific resistance is 1/G − (1/G₁ + 1/G₂)/2, a formula that takes the arriving electrons' directions to be randomised. 1 fΩ m² is 10⁻¹⁵ Ω m². Those sizes and methods are of the cell with 5.52 guests per nm². The clean boundary has the same cutoffs, in its own repeat.", "structure_found_by": "The clean boundary is flat, ordered and at 0 K. 2,336 trials on interatomic potentials, ranked by the learned potential PET-MAD, proposed its forms. r²SCAN relaxed the best in a periodic bicrystal, whose boundaries are about 13 Å apart, and this is the lowest that ended soundly, or the simplest that ties with it. It was then set between two perfect crystals at r²SCAN's lattice, which were held at the offset of that bicrystal's grains, and r²SCAN relaxed the 19 Å between them again, in a slab with about 7 Å or more of each. At 1.38 guests per nm², a learned potential proposed the guest's sites, r²SCAN relaxed 6 of them, and the lowest sound one was taken. Each denser cell starts from that site in a smaller repeat, with no new search, so it needn't be the lowest form at its coverage, and whether it would form wasn't calculated. Every cell was relaxed as a bicrystal with guests at one of its two boundaries, whose grains could part and slide, and then between perfect crystals as the clean one was. The guests are an ordered array, and not a random one. The dilute guest had no moment over 0.1 μB, so no cell has spin.", "tests": "On 15 ordered grain boundaries in 11 conductors, 25 Å of each crystal in the slab changed the resistance by at most 0.5%. Relaxing a region about 10 Å thicker around each of those boundaries changed its resistance by at most 2%. As a second code, SIESTA with TBtrans repeated 200 of our smaller ordered boundaries in PBEsol, on the same structures and by the same formula. Of those, 95 had a guest, and 183 were drawn at random. It gave no result on 2 more. Our DFT code's whole resistance differed from SIESTA's by a median 1.3%, and by at most 20%. In seven null tests, in which the guest was the host's own atom in a shaken supercell, the resistance came within 1.5% of the clean boundary's, and our margin for a real change is twice that. Without the refined run, what the guests add in the main method moved by a median 0.2% of the clean boundary's resistance, and by at most 3%, in 51 cells of 19 cases. A null test at copper's coherent twin was then 3.6% off, so without that run the margin is 7% at a boundary that reflects under a tenth.", "lab_check": "We found no usable measurement of what a known amount of an impurity adds to a boundary's resistance. On elemental metals' clean boundaries this method missed its lab check, as in earlier studies, since real polycrystals resisted up to several times as much.", "the_dilute_site": {"about": "In r²SCAN, PBEsol and RPBE, on r²SCAN's structures, scaled to each method's lattice, at a fixed length and at 0 K. A negative energy favours the boundary over the guest's lowest site in the bulk. In 20 tests, twice the area moved such an energy by about 0.04 eV on average (3 to 6% of the mean size), and by 0.2 eV at most. The lab check above isn't of these energies.", "sort": "in place of Ir", "distance_from_the_boundary's_plane_A": 1.35, "segregation_energy_eV": {"r²SCAN": -1.72, "PBEsol": -1.61, "RPBE": -1.57}}, "by_coverage": [{"guests_per_nm2": 1.38, "guests'_spacing_along_their_rows_and_between_those_A": [8.6, 8.4], "doubts": ["Some of these results are doubtful; see the notes after them."], "results": {"r²SCAN": {"specific_resistance_fOhm_m2": 0.628, "conductance_per_fOhm_m2": 0.8854, "perfect_crystal's_ballistic_conductance_per_fOhm_m2": 1.99, "percent_of_channels_reflected": 55.6, "program's_estimate_of_the_k_sum's_error_in_the_conductance_percent": 0.9}, "PBEsol": {"specific_resistance_fOhm_m2": 0.614, "conductance_per_fOhm_m2": 0.8999, "perfect_crystal's_ballistic_conductance_per_fOhm_m2": 2.01, "percent_of_channels_reflected": 55.3, "program's_estimate_of_the_k_sum's_error_in_the_conductance_percent": 0.9}, "LAK": {"specific_resistance_fOhm_m2": 0.659, "conductance_per_fOhm_m2": 0.8554, "perfect_crystal's_ballistic_conductance_per_fOhm_m2": 1.96, "percent_of_channels_reflected": 56.4, "program's_estimate_of_the_k_sum's_error_in_the_conductance_percent": 0.9}, "PBEsol+SOC": {"specific_resistance_fOhm_m2": 0.656, "conductance_per_fOhm_m2": 0.8463, "perfect_crystal's_ballistic_conductance_per_fOhm_m2": 1.9, "percent_of_channels_reflected": 55.5, "program's_estimate_of_the_k_sum's_error_in_the_conductance_percent": 0.9}}, "clean_boundary's_specific_resistance_fOhm_m2": {"r²SCAN": 0.575, "PBEsol": 0.563, "LAK": 0.603, "PBEsol+SOC": 0.602}, "added_resistance_fOhm_m2": {"r²SCAN": 0.053, "PBEsol": 0.051, "LAK": 0.056, "PBEsol+SOC": 0.054}, "added_as_percent_of_the_clean": {"r²SCAN": 9, "PBEsol": 9, "LAK": 9, "PBEsol+SOC": 9}, "agreement": "All 4 methods with a value have it raise the resistance, by 9%.", "in_r²SCAN": {"guest's_neighbours_within_1.25_times_its_shortest_bonds_A": {"Ir": [2.32, 2.35, 2.54, 2.73, 2.87]}, "widening_over_the_clean_boundary_A": 0.03, "grains'_slide_from_the_start_A": 0.03, "largest_change_in_a_distance_under_3.5_A_from_the_start_A": 0.02, "guest's_Bader_charge_e": -0.31}, "notes_on_the_results": {"doubts": ["In r²SCAN and PBEsol and LAK and PBEsol+SOC this cell or the clean one lacks the second, refined self-consistent run, so their difference is less sure."]}}, {"guests_per_nm2": 2.76, "guests'_spacing_along_their_rows_and_between_those_A": [5.4, 6.7], "doubts": ["Some of these results are doubtful; see the notes after them."], "results": {"r²SCAN": {"specific_resistance_fOhm_m2": 0.7, "conductance_per_fOhm_m2": 0.833, "perfect_crystal's_ballistic_conductance_per_fOhm_m2": 2.0, "percent_of_channels_reflected": 58.4, "program's_estimate_of_the_k_sum's_error_in_the_conductance_percent": 0.9}, "PBEsol": {"specific_resistance_fOhm_m2": 0.679, "conductance_per_fOhm_m2": 0.8493, "perfect_crystal's_ballistic_conductance_per_fOhm_m2": 2.01, "percent_of_channels_reflected": 57.7, "program's_estimate_of_the_k_sum's_error_in_the_conductance_percent": 0.8}, "LAK": {"specific_resistance_fOhm_m2": 0.744, "conductance_per_fOhm_m2": 0.7987, "perfect_crystal's_ballistic_conductance_per_fOhm_m2": 1.97, "percent_of_channels_reflected": 59.4, "program's_estimate_of_the_k_sum's_error_in_the_conductance_percent": 0.8}, "PBEsol+SOC": {"specific_resistance_fOhm_m2": 0.715, "conductance_per_fOhm_m2": 0.8057, "perfect_crystal's_ballistic_conductance_per_fOhm_m2": 1.9, "percent_of_channels_reflected": 57.6, "program's_estimate_of_the_k_sum's_error_in_the_conductance_percent": 0.8}}, "clean_boundary's_specific_resistance_fOhm_m2": {"r²SCAN": 0.575, "PBEsol": 0.563, "LAK": 0.603, "PBEsol+SOC": 0.602}, "added_resistance_fOhm_m2": {"r²SCAN": 0.126, "PBEsol": 0.116, "LAK": 0.141, "PBEsol+SOC": 0.114}, "added_as_percent_of_the_clean": {"r²SCAN": 22, "PBEsol": 21, "LAK": 23, "PBEsol+SOC": 19}, "agreement": "All 4 methods with a value have it raise the resistance, by 19% to 23%.", "in_r²SCAN": {"guest's_neighbours_within_1.25_times_its_shortest_bonds_A": {"Ir": [2.32, 2.33, 2.48, 2.7, 2.88, 2.9]}, "widening_over_the_clean_boundary_A": 0.07, "grains'_slide_from_the_start_A": 0.09, "largest_change_in_a_distance_under_3.5_A_from_the_start_A": 0.16, "guest's_Bader_charge_e": -0.29}, "notes_on_the_results": {"doubts": ["In r²SCAN and PBEsol and LAK and PBEsol+SOC this cell or the clean one lacks the second, refined self-consistent run, so their difference is less sure."]}}, {"guests_per_nm2": 5.52, "guests'_spacing_along_their_rows_and_between_those_A": [2.7, 6.7], "doubts": ["Some of these results are doubtful; see the notes after them."], "results": {"r²SCAN": {"specific_resistance_fOhm_m2": 0.831, "conductance_per_fOhm_m2": 0.7517, "perfect_crystal's_ballistic_conductance_per_fOhm_m2": 2.0, "percent_of_channels_reflected": 62.4, "program's_estimate_of_the_k_sum's_error_in_the_conductance_percent": 0.8}, "PBEsol": {"specific_resistance_fOhm_m2": 0.793, "conductance_per_fOhm_m2": 0.7757, "perfect_crystal's_ballistic_conductance_per_fOhm_m2": 2.01, "percent_of_channels_reflected": 61.5, "program's_estimate_of_the_k_sum's_error_in_the_conductance_percent": 0.8}, "LAK": {"specific_resistance_fOhm_m2": 0.89, "conductance_per_fOhm_m2": 0.7153, "perfect_crystal's_ballistic_conductance_per_fOhm_m2": 1.97, "percent_of_channels_reflected": 63.7, "program's_estimate_of_the_k_sum's_error_in_the_conductance_percent": 0.8}, "PBEsol+SOC": {"specific_resistance_fOhm_m2": 0.841, "conductance_per_fOhm_m2": 0.7318, "perfect_crystal's_ballistic_conductance_per_fOhm_m2": 1.9, "percent_of_channels_reflected": 61.5, "program's_estimate_of_the_k_sum's_error_in_the_conductance_percent": 0.8}}, "clean_boundary's_specific_resistance_fOhm_m2": {"r²SCAN": 0.575, "PBEsol": 0.563, "LAK": 0.603, "PBEsol+SOC": 0.602}, "added_resistance_fOhm_m2": {"r²SCAN": 0.256, "PBEsol": 0.23, "LAK": 0.287, "PBEsol+SOC": 0.239}, "added_as_percent_of_the_clean": {"r²SCAN": 45, "PBEsol": 41, "LAK": 48, "PBEsol+SOC": 40}, "agreement": "All 4 methods with a value have it raise the resistance, by 40% to 48%.", "in_r²SCAN": {"guest's_neighbours_within_1.25_times_its_shortest_bonds_A": {"Ir": [2.34, 2.37, 2.76, 2.76], "Cl": [2.72, 2.72]}, "widening_over_the_clean_boundary_A": 0.14, "grains'_slide_from_the_start_A": 0.1, "largest_change_in_a_distance_under_3.5_A_from_the_start_A": 0.22, "guest's_Bader_charge_e": -0.33}, "notes_on_the_results": {"doubts": ["In r²SCAN and PBEsol and LAK and PBEsol+SOC this cell or the clean one lacks the second, refined self-consistent run, so their difference is less sure."]}}], "the_boundary": {"about": "In r²SCAN, for the clean boundary in the periodic bicrystal. A bond joins atoms within 3.28 Å. An atom is disturbed if its neighbours lie, as a root mean square, over a tenth of the shortest bond from their places in either grain.", "lattice_constants_A": [3.845, 3.845, 3.845], "energy_J_m2": 0.97, "excess_volume_A3_per_A2": 0.23, "repeat's_area_A2": 18.1, "the_boundary's_plane_is": "a glide plane", "disturbed_atoms_per_nm2": 33.1, "net_bonds_missing_per_nm2": 22.1, "shortest_distances_A": {"bicrystal": {"Ir–Ir": 2.62}, "bulk": {"Ir–Ir": 2.72}}}, "structure_at_5.52_guests_per_nm2": {"guest's_place_among_the_atoms_between_counted_from_0": 10, "repeat_in_the_plane_A": [[2.7188, 0.0, 0.0], [0.0, 6.6597, 0.0]], "lower_crystal": {"fills_the_heights_below_A": 3.246, "vectors_A": [[-2.7188, 0.0, 0.0], [0.0, -6.6597, 0.0], [1.3594, -2.2199, 0.7849]], "atoms_A": [["Ir", 2.046, 3.894, 6.778]]}, "atoms_between_A": [["Ir", 2.046, 6.109, 3.662], ["Ir", 0.687, 3.885, 4.417], ["Ir", 2.046, 1.673, 5.204], ["Ir", 0.687, 6.119, 6.002], ["Ir", 2.046, 3.891, 6.769], ["Ir", 0.687, 1.648, 7.587], ["Ir", 2.046, 6.107, 8.331], ["Ir", 0.687, 3.936, 9.106], ["Ir", 2.046, 1.723, 9.869], ["Ir", 2.046, 3.828, 11.446], ["Cl", 0.684, 6.226, 11.501], ["Ir", 0.686, 1.76, 12.322], ["Ir", 0.686, 4.908, 13.473], ["Ir", 2.046, 0.507, 14.294], ["Ir", 0.687, 2.706, 14.93], ["Ir", 2.046, 4.905, 15.779], ["Ir", 0.687, 0.461, 16.607], ["Ir", 2.046, 2.689, 17.326], ["Ir", 0.687, 4.898, 18.141], ["Ir", 2.046, 0.459, 18.93], ["Ir", 0.687, 2.684, 19.679], ["Ir", 2.046, 4.9, 20.498], ["Ir", 0.687, 0.461, 21.283], ["Ir", 2.046, 2.68, 22.045]], "upper_crystal": {"fills_the_heights_above_A": 22.453, "vectors_A": [[2.7188, 0.0, 0.0], [0.0, 6.6597, 0.0], [-1.3594, 2.2199, 0.7849]], "atoms_A": [["Ir", 2.046, 0.464, 18.921]]}}, "run_times": ["r²SCAN relaxation between two leads, in our DFT code, 2 runs (42 atoms): 56 to 180 s each on 16 vCPUs (AMD EPYC, Intel Xeon 6975P-C).", "r²SCAN relaxation of a bicrystal and its third vector, in our DFT code, 2 runs (128 atoms): 101 to 367 s each on 32 vCPUs (AMD EPYC 9755).", "r²SCAN relaxation between two leads, in our DFT code, 2 runs (84 to 168 atoms): 327 to 552 s each on 32 vCPUs (AMD EPYC, AMD EPYC 9755).", "r²SCAN transmission in our DFT code, in which at least one calculation stopped for want of memory: 1,891 s on 32 vCPUs (AMD EPYC 9755).", "r²SCAN transmission in our DFT code (248 atoms): 332 s on one H100.", "PBEsol transmission in our DFT code, 2 runs (124 to 248 atoms): 1,573 to 6,521 s each on 32 vCPUs (AMD EPYC 9755, Intel Xeon).", "LAK transmission in our DFT code, in which at least one calculation stopped for want of memory (248 atoms): 2,202 s on 32 vCPUs (Intel Xeon).", "LAK transmission in our DFT code (248 atoms): 363 s on one H100.", "PBEsol+SOC transmission in our DFT code, 2 runs (124 to 248 atoms): 379 to 1,614 s each on one H100.", "r²SCAN transmission in our DFT code, 2 runs (62 atoms): 892 to 1,988 s each on 16 vCPUs (Intel Xeon Platinum 8488C).", "PBEsol transmission in our DFT code, 2 runs (62 atoms): 541 to 1,728 s each on 16 vCPUs (Intel Xeon 6975P-C, Intel Xeon Platinum 8259CL).", "LAK transmission in our DFT code, 2 runs (62 atoms): 877 to 1,439 s each on 16 vCPUs (Intel Xeon 6975P-C, Intel Xeon Platinum 8488C).", "PBEsol+SOC transmission in our DFT code, 2 runs (62 atoms): 1,667 to 2,601 s each on 32 vCPUs (AMD EPYC, AMD EPYC 9755).", "r²SCAN relaxation of a bicrystal and its third vector, in our DFT code, 4 runs (32 to 64 atoms): 42 to 370 s each on 16 vCPUs (Intel Xeon 6975P-C).", "r²SCAN transmission in our DFT code (124 atoms): 2,140 s on 32 vCPUs (AMD EPYC 9755).", "LAK transmission in our DFT code (124 atoms): 2,707 s on 32 vCPUs (AMD EPYC 9755)."]}